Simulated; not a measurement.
{"step": "Al(N(CH3)2)2(EtCp)* → Al(N(CH3)2)2* + (EtCp)*", "abbreviations": {"EtCp": "ethylcyclopentadienyl, C7H9"}, "face": "NiAl(100)", "about": "Part of a network of reactions for the thermal atomic layer deposition of NiAl on itself. The slab was cut from the crystal at rev-vdW-DF2's lattice (a = 2.881 Å), and is 8.6 Å thick, with its lowest 57% of atoms held and Al outermost. In rev-vdW-DF2 its surface energy is 26% above that of the lowest face that was tried, (110), at chemical potentials midway between those of the film's equilibria with its two neighbouring solids. In rev-vdW-DF2's tests of this slab with Cl, CO and an adatom, a finer k-mesh than the energies' moved an energy of adsorption by up to 0.02 eV (1.4%), a wider cell (where the site was the same) by 0.007 eV (0.4%), and more held layers by 0.03 eV (1.9%), where the percentages are of those energies' mean size.", "method": "Plane-wave PAW DFT in our DFT code. rev-vdW-DF2 made the structures and vibrations, from starts that learned potentials proposed, and r²SCAN+rVV10, optB88-vdW and RPBE are single points on those structures. optB88-vdW is close kin to rev-vdW-DF2, so their agreement shows little, and RPBE has no dispersion, so it binds large fragments too weakly. A star marks what is adsorbed. Each fragment is alone in its cell on a clean face, where a film that grows is crowded and rough. Energies are electronic, with no zero-point energy unless they say so. The slab is Al72Ni54, with its lowest 72 atoms held, in a cell of 1.49 nm² by 27.5 Å, with a dipole correction. Its k-mesh is 2×2 shifted for structures and 3×3 shifted for energies, which are extrapolated from a Gaussian smearing of 0.2 eV. Each energy had a search for lower electronic states. rev-vdW-DF2's also tested for a magnet, and the other methods have spin only where it found one. Wavenumbers are with the slab held still, so by the reduced mass the stretch of a bond to one of its atoms is too low, by up to about half where that atom is much the lighter. Reactants and products are each at their lowest found, and apart, from runs that aren't among those timed here. Free molecules and solids were relaxed in rev-vdW-DF2 too, in cells and meshes of their own, and each method has one cutoff for them and the slab. Atoms count as bonded within 1.22 times the sum of their covalent radii plus 0.1 Å, and hollows of different stacking aren't told apart.", "search": "The learned potential PET-MAD began 32 scans, and refined the lowest, which it also tried at 24 other places. Another learned potential climbed from 32 copies of the lowest tops. A second search began from a low pose of Al(N(CH3)2)2(EtCp)* that DFT had relaxed. DFT tried 2 of the lowest paths, and a lower one may exist. Moves between sites and conformers are taken to be faster than the step. One calculator jumped between all these structures, which is the likely cause of any warning on its trajectory's energy.", "known_errors": ["Against 15 barriers of small molecules on Ru, Rh, Ir and NiAl, derived from measurements (three are those of functionals that match molecular beams, one of them RPBE), the mean absolute error was 0.41 eV (46% of the mean size) in rev-vdW-DF2, 0.50 (55%) in r²SCAN+rVV10, 0.35 (39%) in optB88-vdW and 0.16 (18%) in RPBE. On average rev-vdW-DF2 put the 7 from the gas 0.56 eV (77%) too low, the 5 splittings on the surface 0.29 eV (31%) too low and the 3 recombinations 0.28 eV (22%) too high. In rev-vdW-DF2, 29 differences between them of over 0.2 eV (0.87 on average) were 58% off, and 86% had the right sign. So rev-vdW-DF2 missed our pass mark (0.2 eV and 25%, with differences under 50% off and 85% right in sign). RPBE met it. Trends between faces are barely tested. No measured case had a halogen, a precursor or a large ligand, or was on Mo or a silicide.", "In all 26 whole reactions that were checked against tabulated enthalpies (of metal halides, carbonyls and RuO₄), all four methods put the way from the gaseous precursor to the film too far uphill, by a mean 1.6 to 1.9 eV a molecule (47% to 57% of the mean size). Their spread doesn't show this error, and how it's shared among the steps is unknown.", "A random 162 steps were searched again on PET-MAD alone, about three times as hard and from another seed. In rev-vdW-DF2 its top was over 0.1 eV lower (about 14% of a typical barrier) in 24, and that much higher in 11. Only 10 of the lower ones were converged saddles that lead to the products, and those were at most 0.5 eV lower.", "As a test of the program alone, VASP made r²SCAN+rVV10 single points on the same structures for 1099 steps of smaller fragments without spin. Its barriers differed from our DFT code's by a mean 0.004 eV (0.6% of their mean size), and by at most 0.03."], "outcome": "In DFT a rough band between a minimum of the reactants and one of the products showed no saddle above both, so the top is the highest minimum on it.", "top_above_the_reactants_eV": {"rev-vdW-DF2": 0.52, "r²SCAN+rVV10": 0.44, "optB88-vdW": 0.56, "RPBE": 0.07, "range": "0.49 eV, 123% of their mean size (0.12 eV without RPBE)"}, "top_above_the_free_molecule_eV": {"rev-vdW-DF2": -3.76, "r²SCAN+rVV10": -4.06, "optB88-vdW": -3.82, "RPBE": -1.66, "range": "2.40 eV, 72% of their mean size (0.30 eV without RPBE)", "signs": "agree"}, "reaction_energy_eV": {"rev-vdW-DF2": -0.54, "r²SCAN+rVV10": -0.59, "optB88-vdW": -0.47, "RPBE": -0.92, "range": "0.45 eV, 71% of their mean size (0.12 eV without RPBE)", "signs": "agree"}, "rates": {"about": "By transition-state theory, at kT/h over the highest in free energy of the top and the two sides, with no tunnelling, diffusion or count of equivalent paths. Where two fragments meet, a constant is per site, and is to be multiplied by both coverages. The adsorbate's atoms vibrate harmonically on a rigid slab, with imaginary modes and those under 50 cm⁻¹ raised to that, which understates the entropy of what is loosely bound.", "°C": [200, 300, 400], "forward": {"rev-vdW-DF2_zero_point_change_to_the_top_eV": -0.04, "rev-vdW-DF2_prefactor_over_the_top_at_300_°C_per_s": "6.0e+15", "log10_rate_constant_per_s": {"rev-vdW-DF2": [10.5, 11.6, 12.4], "r²SCAN+rVV10": [11.4, 12.3, 13.0], "optB88-vdW": [10.1, 11.2, 12.1], "RPBE": [13.0, 13.1, 13.1], "range": [2.9, 1.9, 1.0], "range_without_RPBE": [1.3, 1.1, 0.9]}}, "backward": {"rev-vdW-DF2_zero_point_change_to_the_top_eV": -0.02, "rev-vdW-DF2_prefactor_over_the_top_at_300_°C_per_s": "3.1e+14", "log10_rate_constant_per_s": {"rev-vdW-DF2": [3.2, 5.3, 6.7], "r²SCAN+rVV10": [3.6, 5.6, 7.0], "optB88-vdW": [3.6, 5.6, 7.0], "RPBE": [1.7, 3.4, 4.7], "range": [1.9, 2.2, 2.3], "range_without_RPBE": [0.4, 0.3, 0.3]}}, "from_the_gas": {"about": "Of an ideal gas that is trapped at every collision, and then either leaves or takes this step, on 15 sites a nm².", "collisions_per_site_and_s_at_10_Pa": [5600.0, 5100.0, 4700.0], "log10_chance_per_collision": {"rev-vdW-DF2": [0.0, 0.0, 0.0], "r²SCAN+rVV10": [0.0, 0.0, 0.0], "optB88-vdW": [0.0, 0.0, 0.0], "RPBE": [0.0, 0.0, 0.0], "range": [0.0, 0.0, 0.0], "range_without_RPBE": [0.0, 0.0, 0.0]}}}, "in_rev-vdW-DF2": {"apart": {"Al(N(CH3)2)2(EtCp)*": "Al to 4 Al and 1 Ni; C to 1 Al (×4); N to 1 Al (×2)", "Al(N(CH3)2)2*": "Al to 4 Al and 1 Ni; N to 1 Al (×2)", "(EtCp)*": "C to 1 Al (×4)"}, "along_the_path": {"before": {"eV_against_the_top_on_the_structures_mesh": 0.0, "parting_Al1–C14_Å": 2.4, "bonded": "Al to 3 Al; C to 1 Al (×4); N to 1 Al"}, "top": {"eV_against_the_top_on_the_structures_mesh": 0.0, "parting_Al1–C14_Å": 2.4, "bonded": "Al to 3 Al; C to 1 Al (×4); N to 1 Al"}, "after": {"eV_against_the_top_on_the_structures_mesh": -0.18, "parting_Al1–C14_Å": 3.62, "bonded": "Al to 3 Al; C to 1 Al (×4); N to 1 Al"}}, "at_the_top": {"bonds_to_the_slab_Å": {"Al1–Al(s)": [2.64, 2.72, 3.17], "C10–Al(s)": [2.52], "C12–Al(s)": [2.06], "C14–Al(s)": [2.17], "C16–Al(s)": [2.07], "N22–Al(s)": [2.03]}, "own_bonds_Å": {"C2–C6": 1.54, "C6–C9": 1.5, "C9–C10": 1.38, "C10–C12": 1.49, "Al1–C14": 2.4, "C12–C14": 1.57, "C9–C16": 1.48, "C14–C16": 1.58, "Al1–N22": 2.03, "C18–N22": 1.49, "N22–C23": 1.49, "Al1–N31": 1.81, "C27–N31": 1.45, "N31–C32": 1.45}, "bader_charge_e": -2.54, "bader_charges_e": {"Al1": 1.39, "C2": 0.03, "C6": 0.04, "C9": -0.13, "C10": -0.23, "C12": -0.56, "C14": -0.75, "C16": -0.55, "C18": 0.27, "N22": -1.48, "C23": 0.28, "C27": 0.36, "N31": -1.4, "C32": 0.35}, "work_function_eV": {"clean": 4.24, "with_it": 3.53}, "largest_move_of_a_slab_atom_Å": 0.14, "wavenumbers_cm-1": "45 50 53 70 76 80 91 104 125 151 158 169 179 191 200 212 228 235 243 253 272 280 288 294 341 367 378 392 461 470 480 537 575 602 611 700 773 787 814 863 869 875 924 949 962 964 976 1001 1023 1044 1053 1072 1076 1077 1086 1121 1132 1140 1153 1155 1187 1196 1216 1236 1249 1283 1304 1354 1378 1392 1403 1407 1414 1417 1418 1420 1423 1434 1442 1446 1450 1451 1468 1508 2804 2833 2843 2857 2869 2871 2878 2905 2931 2932 2939 2944 2955 2962 2963 2967 2972 3012 3014 3030 3061", "structure_Å": "Al1 0.00 0.00 2.14; C2 2.18 5.41 4.45; H3 2.80 6.20 4.90; H4 2.71 4.46 4.56; H5 1.24 5.34 5.01; C6 1.91 5.73 2.97; H7 1.39 6.70 2.88; H8 2.87 5.83 2.44; C9 1.08 4.65 2.33; C10 -0.29 4.65 2.24; H11 -0.92 5.49 2.53; C12 -0.85 3.31 1.89; H13 -1.65 3.00 2.58; C14 0.40 2.36 1.95; H15 0.39 1.90 2.97; C16 1.64 3.33 1.95; H17 2.44 3.02 2.64; C18 1.97 -1.90 2.78; H19 1.22 -2.58 2.36; H20 2.96 -2.38 2.67; H21 1.74 -1.78 3.86; N22 1.94 -0.58 2.10; C23 2.92 0.27 2.84; H24 3.04 1.24 2.33; H25 3.90 -0.22 2.87; H26 2.59 0.45 3.88; C27 -0.15 0.37 5.05; H28 0.71 1.04 4.87; H29 -0.91 0.97 5.59; H30 0.20 -0.42 5.75; N31 -0.67 -0.17 3.81; C32 -1.88 -0.95 4.05; H33 -2.67 -0.34 4.53; H34 -2.28 -1.34 3.11; H35 -1.69 -1.81 4.72; Al(s) 0.38 1.55 -0.06; Al(s) 2.37 -0.58 0.12; Al(s) -1.57 -0.53 0.08; Al(s) 0.38 5.53 -0.02; Al(s) -1.64 3.47 0.00; Al(s) 2.43 3.48 0.03"}}, "notes": ["Whatever has over nine atoms other than H is in a wider cell than the rest. Each energy is taken against its own cell's clean slab.", "Another path has a saddle in rev-vdW-DF2, at +0.53 eV from this top.", "No barrier was sought between the gas and its adsorbed state."], "doubts": ["Some of these results are doubtful; see the notes after them."], "notes_on_the_results": {"doubts": ["Al(N(CH3)2)2(EtCp)* has a ring that lies on the slab, and holds its Al by only one carbon, so it's well on the way to splitting."]}, "run_times": ["a search for a fragment's poses with the learned potential PET-MAD (161 atoms): 2,493 s on 16 vCPUs (Intel Xeon).", "a search for a step's saddles with the learned potential PET-MAD, 2 runs (161 atoms): 2,212 to 7,256 s each on 16 vCPUs (AMD EPYC, Intel Xeon).", "rev-vdW-DF2 search for a saddle and its ends in our DFT code, with the learned potential PET-MAD choosing the steps, 3 runs (161 atoms): 281 to 6,361 s each on 16 vCPUs (Intel Xeon).", "rev-vdW-DF2 relaxation of a slab in our DFT code (126 atoms): 69 s on 16 vCPUs (Intel Xeon).", "rev-vdW-DF2 single point on a slab in our DFT code, with a search for lower electronic states, 3 runs (126 to 161 atoms): 41 to 1,080 s each on 16 vCPUs (AMD EPYC, Intel Xeon).", "r²SCAN+rVV10 single point on a slab in our DFT code, with a search for lower electronic states, 2 runs (126 to 161 atoms): 311 to 918 s each on 16 vCPUs (Intel Xeon).", "optB88-vdW single point on a slab in our DFT code, with a search for lower electronic states, 2 runs (126 to 161 atoms): 87 to 259 s each on 16 vCPUs (AMD EPYC, Intel Xeon).", "RPBE single point on a slab in our DFT code, with a search for lower electronic states, 2 runs (126 to 161 atoms): 73 to 196 s each on 16 vCPUs (AMD EPYC, Intel Xeon).", "searches for saddles and their ends with a learned potential, and not DFT (161 atoms): 36 s on one shared H100.", "rev-vdW-DF2 relaxation of a held top in our DFT code, with the learned potential PET-MAD choosing the steps (161 atoms): 422 s on 16 vCPUs (Intel Xeon).", "rev-vdW-DF2 force constants of an adsorbate by finite differences in our DFT code, 6 runs (161 atoms): 1,100 to 3,455 s each on 16 vCPUs (AMD EPYC, Intel Xeon)."]}